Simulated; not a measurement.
{"film": "RhSi", "face": "MnP-type RhSi(011)", "precursor": "[RhCl(CO)2]2", "co_reactants": ["SiHCl3", "H2"], "about": "A calculated cycle of thermal atomic layer deposition (ALD), in growth on one face of the film itself, so it says nothing of nucleation on another material. Its values are calculated, and use a measurement only where they say so. The precursor and the process may never have been tried, and volatility wasn't calculated. * marks an adsorbed species, (g) a gas and (s) a solid. Formulas show which atoms are joined, and no multiple bonds.", "caveat": "In rev-vdW-DF2's tests of this slab with Cl, CO and an adatom, a finer k-mesh than the energies' moved an energy of adsorption by up to 0.02 eV (1.2%), and more held layers by 0.05 eV (3.8%), where the percentages are of those energies' mean size. The film is taken to be this form of the crystal, though it may grow in another, or be amorphous.", "series": ["Thermal ALD on MnP-type RhSi(011) with SiHCl3 and then H2, in which the metal's precursor changes", "Thermal ALD on MnP-type RhSi(011) from [RhCl(CO)2]2, in which the co-reactant changes", "Thermal ALD from [RhCl(CO)2]2 and SiHCl3 and then H2, in which the film or its face changes"], "conditions": "[RhCl(CO)2]2 at 10 Pa for 2 s, then SiHCl3 at 100 Pa for 10 s, then H2 at 100 Pa for 10 s, each followed by 5 s in vacuum. Single RhCl(CO)2 units are in equilibrium with larger molecules, which are taken to land as such units with no barrier.", "method": {"slab": "The slab was cut from the crystal at rev-vdW-DF2's lattice (a = 5.570, b = 3.107, c = 6.393 Å), and is 7.0 Å thick, with its lowest 50% of atoms held and Si outermost. In rev-vdW-DF2 it had the lowest surface energy of 38 endings of 9 low-index faces that aren't polar, each in its smallest cell, at chemical potentials midway between those of the film's equilibria with its two neighbouring solids.", "dft": "Plane-wave PAW DFT in our DFT code. Each adsorbed fragment and each step was calculated alone on a slab about 11 to 14 Å wide. Learned potentials proposed poses and paths, and rev-vdW-DF2 gave the structures and the adsorbates' harmonic vibrations. r²SCAN+rVV10, optB88-vdW and RPBE are single points on those. optB88-vdW is close kin to rev-vdW-DF2, so their agreement shows little. RPBE has no dispersion, and can leave a molecule unbound on those structures, which acts as a false barrier to its landing, so its kinetics means little for bulky precursors.", "network": "The steps were listed by rule: the loss of each ligand, the scissions of small fragments, chosen transfers of H and of ligands, and the ways to volatile products. A step outside that list may be faster. A metal complex or silane that any of our cycles doses is taken only in the pose in which it lands, even where a step makes it on the face. Some have a form that is lower by 0.2 to about 2 eV, so such a step can be far too slow. No step here joins C* to C2*, which can matter. ", "rates": "Harmonic transition-state theory, on the adsorbates' own modes less a saddle's lowest, with those under 50 cm⁻¹ raised to that, and ideal gases with their full entropy. There's no tunnelling, and equivalent paths count once. Diffusion and a molecule's landing in its adsorbed state are assumed to have no barrier. An atom joins or leaves a solid, with no barrier, as a bare adatom. On a flat face a lone one usually lies well above the solid, so the last ligand may leave more easily at a real step or island. A metal atom can also do so with one of the face's O, as at a kink, and in a further run with one halogen. Either can give etching, which may or may not be real. Where DFT's layers of a compound film's own elements, or of Al or Zn, gather into islands, atoms also pass straight between those and the solids, which can speed etching as well as growth, though a step's values are a lone adatom's. Other atoms first have to leave theirs.", "simulation": "Our own mean-field rate equations, with 15 sites a nm² and nothing fitted to measurements, ran from the clean face for up to 100 cycles. Residues can go on building up for thousands, so even a growth that isn't marked as still changing may later fall, or stop. By-products never return, one with a metal, Si or B but no C or H leaves no faster than its vapour pressure in that functional allows (where it isn't also a reactant, and the calculated solids and 100 Pa of O2 can make it up; RPBE's is often many powers of ten above the others', and can give false etching), and the face keeps its structure. In a cycle, residues stay on top and block the face, and a solid that their chemical potentials favour is only noted. The precursor was also run by itself, on the steps that all its cycles on this face share, and once more with its metal's carbides, nitrides, oxides and phosphides free to grow and one atomic layer of the film within reach. Any carbon of its own can also become graphite, with no barrier, in a third such run, and in no other. In those three its own O, and its N except on a nitride, are crowded as its other fragments are. No other solid has a surface of its own, so the model can miss the growth of an oxide that ends a real window. The cycles ended sooner only where they repeated exactly, or were very slow to integrate. Any others are marked as still changing if their deposit varied by over 5% plus 0.005 atoms a nm² in the last 30, unless they swing. A swing's mean can depend on the time steps. The metal and each calculated compound of the film's two elements can grow, with no barrier to nucleation or to mixing, though a bare metal atom reaches a compound only through its pure solid, and one atomic layer of the earlier film can react in each cycle, or in the whole of a reactant's run by itself. Many windows rest on that depth. Si or B that nothing takes up stays adsorbed, so its dose limits itself by assumption. Bare foreign adatoms that are under 1e-20 a site name no solid, unless the face also holds islands of them, or bare carbon chains. A gas whose solids weren't calculated is assumed to have another halide's vapour pressure: RhCl3 takes RhI3's. In rev-vdW-DF2 at 300 °C, 37 pairs of one metal's like chlorides, bromides and iodides, of which at least one was under 100 Pa, differed by a mean 0.8 powers of ten (6% of the free energy of vaporisation), and Mo's and Rh's fluorides by up to 4.", "crowding": "A fragment's binding weakens as in DFT's layers of it, or of one with the same two or more atoms other than H, and steeply beyond the densest, which a small cell can make too sharp for a large ligand. Any other, and NH3, is raised by the layer's spreading pressure times its van der Waals footprint, and if it's volatile by at most its binding. Any attraction in DFT's layers is left out, unless single atoms gather into islands. A gas with a calculated vapour pressure counts as volatile above 1e-4 Pa, a sharp switch that can itself start or stop the growth. Only this cycle's own layers lend their curves, so another cycle on this face may crowd the same fragment differently. A molecule that may lie on top of the layer takes almost no room, so one that evaporates slowly can pile up past a layer. A metal complex's saddle is raised as its reactants are, and any other by the mean of its two sides. There are no hydrogen bonds between unlike species, so NH3 and H2O are hindered too much. In 5678 of our rev-vdW-DF2 calculations of a fragment or a saddle in a layer of another, made after this rule was chosen, the mean rise was 0.52 eV, and 0.80 eV by this rule, whose mean error was 0.50 eV (77% of the rises' mean size). 40% of those layers were of O, CO, Cl or F, and 75% on pure metals. A full layer can jam, since a step's products need their whole size in it, which can give a false lack of growth. Growth can be very sensitive to those sizes: making one residue 7% smaller cut one cycle's a hundredfold, and giving fragments that differ only in H their own sizes, in place of one, moved some onsets by over 200 K, in several functionals alike. The model also assumes that H crowds only H, that bare metal atoms crowd only each other, that a co-reactant's own O, N, halogen, Si, B, Al or Zn species crowd only each other (but for O beside a halide or oxide precursor), and that all the rest crowd each other. In DFT's layers those groups do crowd each other. The assumption stands in for a real layer's defects and for reactions on top of it, so the groups' amounts can add up to more than a real face holds. One further run has a single group."}, "checks_against_measurements": ["This model missed our pass mark against published processes (70% of each outcome right, and temperatures within 50 K, better than guessing their median and 75% in order). So did an earlier version, whose cases guided its changes. It ran at its own doses, on flat faces, and is fitted to no case, but wasn't built blind to any. Growth counted, self-limited or not, at any temperature that the paper tried, unless one foreign solid stayed favoured. The figures are rev-vdW-DF2's. Its new cases are too few for a pass. Of 6 processes that grew the metal, it grew it in 3, but all of those are just old cases with one more dose. In 6 that grew an oxide or a nitride, it grew no metal, but nothing else either. For 7 precursors, its temperatures of decomposition were a mean 219 K from the published ones (42% of the absolute temperature; +162 K with its sign), or 120 K (23%; +40 K) if their carbon can become graphite, against 85 K for guessing their median. Many of the published ones are only upper bounds, and one is disputed. On the old cases, which are no test of the changes, it grew the metal in 19 of the 24 that did (RPBE in 4, and rev-vdW-DF2 in 2 if every adsorbate crowds every other), and wrongly in 3 of the 11 that didn't. It was off by 78 K (16%; +58 K) in 18 lowest reported temperatures of growth, against 47 K for guessing, and by 267 K (50%; +255 K) in 8 of decomposition, or 126 K (24%; +37 K) with graphite, against 86 K. Temperatures outside 50 to 650 °C count as those ends, and without graphite 9 of the 15 precursors didn't decompose below 650 °C. Most of the processes that grew the metal burn the ligands of Ru, Rh or Ir, and none confirms the model's growth from a chloride, or of a silicide or an aluminide.", "Against the tabulated enthalpies of 26 whole reactions of 12 precursors (halides, carbonyls and RuO₄), for each molecule of precursor, the mean absolute error was 1.57 eV (47% of the mean size) in rev-vdW-DF2, 1.59 (47%) in r²SCAN+rVV10, 1.94 (57%) in optB88-vdW and 1.76 (52%) in RPBE. Every one was too far uphill in every method, so the methods' spread doesn't show this error. VASP repeated three of them in all but RPBE, and was a further 0.05 to 0.36 eV uphill (2% to 13% of the error). In rev-vdW-DF2, 93 differences between them of over 0.3 eV (5.1 on average) were 15% off, and 95% had the right sign. So rev-vdW-DF2 missed our pass mark (0.5 eV and 15%). For 3 that burn two precursors' ligands, the mean absolute error was 5.53 eV (8.9% of the mean size) in rev-vdW-DF2, 4.46 (7.1%) in r²SCAN+rVV10, 5.67 (9.1%) in optB88-vdW and 4.88 (7.8%) in RPBE. So rev-vdW-DF2 missed our pass mark (the same).", "Against 15 barriers of small molecules on Ru, Rh, Ir and NiAl, derived from measurements (three are those of functionals that match molecular beams, one of them RPBE), the mean absolute error was 0.41 eV (46% of the mean size) in rev-vdW-DF2, 0.50 (55%) in r²SCAN+rVV10, 0.35 (39%) in optB88-vdW and 0.16 (18%) in RPBE. On average rev-vdW-DF2 put the 7 from the gas 0.56 eV (77%) too low, the 5 splittings on the surface 0.29 eV (31%) too low and the 3 recombinations 0.28 eV (22%) too high. In rev-vdW-DF2, 29 differences between them of over 0.2 eV (0.87 on average) were 58% off, and 86% had the right sign. So rev-vdW-DF2 missed our pass mark (0.2 eV and 25%, with differences under 50% off and 85% right in sign). RPBE met it. Trends between faces are barely tested. No measured case had a halogen, a precursor or a large ligand, or was on Mo or a silicide.", "Against 9 binding energies of H, O and small molecules on Ru, Rh and Ir, derived from measurements, the mean absolute error was 0.33 eV (29% of the mean size) in rev-vdW-DF2, 0.49 (43%) in r²SCAN+rVV10, 0.33 (29%) in optB88-vdW and 0.29 (25%) in RPBE. In rev-vdW-DF2, all of them were too strong. RPBE's error is mostly that of NH₃ and two alkanes, which it binds too weakly or not at all. In rev-vdW-DF2, 7 differences between them of over 0.2 eV (0.61 on average) were 25% off, and 100% had the right sign. So rev-vdW-DF2 missed our pass mark (0.2 eV and 25%, with differences under 50% off and 85% right in sign). Trends between faces are barely tested. No measured case had a halogen, a precursor or a large ligand, or was on Mo or a compound."], "this_network": {"fragments": 58, "steps": {"with a saddle": 86, "with no saddle on their lowest proposed path": 2, "with an estimated top": 3, "dropped, since a fragment of theirs falls apart by itself": 1}, "layers": 16}, "how_steps_are_given": "Each functional's list is the reaction energy and the barrier (electronic, in eV), and log10 of the rate constant per second at 200, 300 and 400 °C. All are for the bare face, and count from reactants that lie apart, so crowding changes them. A rate is the constant times each reactant's coverage, and a landing's is for one site at its dose's pressure. The bonds and the prefactor are rev-vdW-DF2's, and the prefactor goes with the electronic barrier at 300 °C. The lists of fastest steps rank only scissions, chosen transfers and desorption, and not additions or most other reverse steps, which may be faster.", "cycle": {"simulation": "rev-vdW-DF2's at 250 °C", "outcome": "self-limited growth, off the film's composition", "its last cycle's balance for each Rh atom, to two figures, without traces but with side reactions, which an endless supply of gas can make huge": "0.48 [RhCl(CO)2]2(g) + 0.045 RhCl(CO)2(g) + 0.29 SiHCl3(g) + 0.68 H2(g) → 0.23 Rh2Si(s) + 0.55 Rh(s) + 2 CO(g) + 1.7 HCl(g)", "route": "One closed route along that cycle's net flows, for one unit of Rh. Others run beside it, so its net reaction needn't be the balance. On balance this route takes up no SiHCl3.", "net": {"reaction": "1/2 [RhCl(CO)2]2(g) + 1/2 H2(g) → Rh(s) + 2 CO(g) + HCl(g)", "electronic energy, and free energy at 200, 300 and 400 °C with each gas at 1 bar, in eV": {"rev-vdW-DF2": [1.66, 0.2, -0.08, -0.36], "r²SCAN+rVV10": [1.81, 0.35, 0.07, -0.21], "optB88-vdW": [1.69, 0.22, -0.06, -0.33], "RPBE": [1.7, 0.24, -0.04, -0.32]}, "agreement": "The functionals disagree on the sign at 300 °C, where they differ by up to 0.15 eV.", "by_other_methods": {"about": "Enthalpy at 298 K, partly from measurement. The gases and the solid's free atoms are in each method, in Gaussians, with rev-vdW-DF2's vibrations. The atoms condense by their elements' measured enthalpies of sublimation (CRC Handbook, 2000), and a compound forms from its elements in rev-vdW-DF2. It has no spin–orbit coupling, whose lowering of a heavy atom would put deposition further downhill. No rate or simulation uses it. Against the tabulated enthalpies of 12 reductions of gaseous halides and oxides by H₂, the mean absolute error was 0.46 eV (20% of the mean size) in ωB97M-V, 0.55 (23%) in ωB97M(2) and 0.35 (15%) in CCSD(T). So ωB97M-V missed our pass mark (0.5 eV and 15%). On the 26 reactions by which the slabs' methods were checked, the mean absolute error was 0.72 eV (21% of the mean size) in ωB97M-V, 0.85 (25%) in ωB97M(2) and 0.32 (9.4%) in CCSD(T). On the 3 that burn ligands, the mean absolute error was 1.68 eV (2.7% of the mean size) in ωB97M-V, 1.68 (2.7%) in ωB97M(2) and 0.32 (2.1%) in CCSD(T) (on the 1 that gave a value). No scored case had Rh or Ir.", "enthalpy_at_25_°C_eV": {"ωB97M-V": 0.56, "ωB97M(2)": 1.15}}}, "doses": [{"dose": "[RhCl(CO)2]2", "sum": "1/2 [RhCl(CO)2]2(g) → Rh(s) + 2 CO(g) + Cl*", "steps": [{"step": "[RhCl(CO)2]2(g) → 2 RhCl(CO)2*", "times": "1/2", "rev-vdW-DF2": [-4.66, 0.0, 3.6, 3.6, 3.5], "r²SCAN+rVV10": [-5.03, 0.0, 3.6, 3.6, 3.5], "optB88-vdW": [-4.49, 0.0, 3.6, 3.6, 3.5], "RPBE": [-2.18, 0.0, 3.6, 3.5, 2.6]}, {"step": "RhCl(CO)2* → RhCl(CO)* + CO*", "note": "Its top is the highest of several saddles.", "rev-vdW-DF2": [0.12, 0.51, 8.0, 8.9, 9.6], "r²SCAN+rVV10": [0.22, 0.55, 7.5, 8.5, 9.3], "optB88-vdW": [0.07, 0.41, 9.1, 9.8, 10.4], "RPBE": [0.08, 0.13, 12.0, 12.2, 12.4], "bonds_at_the_saddle": "Rh–C 2.22 Å", "log10_prefactor": 13.4}, {"step": "RhCl(CO)* → RhCl* + CO*", "rev-vdW-DF2": [0.61, 0.98, 2.4, 4.2, 5.5], "r²SCAN+rVV10": [0.7, 1.0, 2.2, 4.0, 5.3], "optB88-vdW": [0.59, 0.94, 2.9, 4.6, 5.8], "RPBE": [0.66, 0.83, 4.0, 5.5, 6.6], "bonds_at_the_saddle": "Rh–C 2.67 Å", "log10_prefactor": 12.8}, {"step": "RhCl* → Rh* + Cl*", "rev-vdW-DF2": [0.05, 0.26, 9.7, 10.2, 10.5], "r²SCAN+rVV10": [0.08, 0.34, 8.9, 9.5, 10.0], "optB88-vdW": [0.02, 0.26, 9.7, 10.2, 10.5], "RPBE": [-0.12, 0.24, 10.0, 10.4, 10.7], "bonds_at_the_saddle": "Rh–Cl 2.38 Å", "log10_prefactor": 12.5}, {"step": "CO* → CO(g)", "times": "2", "rev-vdW-DF2": [1.28, 1.28, 3.1, 5.3, 6.8], "r²SCAN+rVV10": [1.32, 1.32, 2.7, 5.0, 6.5], "optB88-vdW": [1.23, 1.23, 3.6, 5.7, 7.2], "RPBE": [0.81, 0.81, 8.1, 9.4, 10.4], "log10_prefactor": 16.6}, {"step": "Rh* → Rh(s)", "reaction_energy_eV": {"rev-vdW-DF2": -0.7, "r²SCAN+rVV10": -0.77, "optB88-vdW": -0.65, "RPBE": -0.54}}]}, {"dose": "H2", "sum": "1/2 H2(g) + Cl* → HCl(g)", "steps": [{"step": "H2(g) → H2*", "times": "1/2", "rev-vdW-DF2": [-0.05, 0.0, 5.8, 5.7, 5.7], "r²SCAN+rVV10": [-0.05, 0.0, 5.8, 5.7, 5.7], "optB88-vdW": [-0.07, 0.0, 5.8, 5.7, 5.7], "RPBE": [0.01, 0.01, 5.8, 5.7, 5.7]}, {"step": "H2* → 2 H*", "times": "1/2", "note": "Its top is the highest of several saddles.", "rev-vdW-DF2": [-0.52, 0.21, 8.6, 8.8, 9.0], "r²SCAN+rVV10": [-0.69, 0.15, 9.3, 9.4, 9.5], "optB88-vdW": [-0.55, 0.32, 7.4, 7.8, 8.1], "RPBE": [-0.46, 0.39, 6.7, 7.3, 7.7], "bonds_at_the_saddle": "H–H 1.30 Å", "log10_prefactor": 10.7}, {"step": "Cl* + H* → HCl*", "rev-vdW-DF2": [1.31, 1.39, -1.0, 1.5, 3.3], "r²SCAN+rVV10": [1.46, 1.57, -2.9, -0.1, 1.9], "optB88-vdW": [1.38, 1.49, -2.1, 0.6, 2.5], "RPBE": [1.33, 1.46, -1.7, 0.9, 2.8], "bonds_at_the_saddle": "Cl–H 1.41 Å", "log10_prefactor": 13.8}, {"step": "HCl* → HCl(g)", "rev-vdW-DF2": [0.34, 0.34, 10.8, 11.3, 11.7], "r²SCAN+rVV10": [0.37, 0.37, 10.4, 11.0, 11.4], "optB88-vdW": [0.37, 0.37, 10.4, 11.0, 11.4], "RPBE": [-0.01, 0.0, 13.0, 13.1, 13.1], "log10_prefactor": 14.3}]}]}, "competing_reactions": {"fastest_steps_of_each_reactant_and_ligand": {"RhCl(CO)2*": [{"step": "RhCl(CO)2* → Rh(CO)2* + Cl*, with no saddle by assumption", "note": "Many starts of RhCl(CO)2* fell apart as they relaxed on the learned potential PET-MAD, so the simulation lets it split and rejoin with no saddle, beside any path that has one. DFT didn't test that.", "reaction_energy_eV": {"rev-vdW-DF2": -0.63, "r²SCAN+rVV10": -0.65, "optB88-vdW": -0.7, "RPBE": -0.94}}, {"step": "RhCl(CO)2* → Rh(CO)2* + Cl*", "rev-vdW-DF2": [-0.63, 0.17, 11.2, 11.5, 11.7], "r²SCAN+rVV10": [-0.65, 0.21, 10.7, 11.1, 11.4], "optB88-vdW": [-0.7, 0.09, 12.0, 12.2, 12.3], "RPBE": [-0.94, 0.06, 12.4, 12.5, 12.6], "bonds_at_the_saddle": "Rh–Cl 3.19 Å", "log10_prefactor": 13.0}, {"step": "RhCl(CO)2* → RhCl(CO)* + CO*", "values": "as above"}, {"step": "RhCl(CO)2* → RhCl(CO)2(g)", "rev-vdW-DF2": [3.52, 3.52, -18.5, -12.1, -7.7], "r²SCAN+rVV10": [3.83, 3.83, -21.8, -14.8, -10.0], "optB88-vdW": [3.46, 3.46, -17.8, -11.6, -7.2], "RPBE": [2.0, 2.0, -2.3, 1.3, 3.7], "log10_prefactor": 18.8}], "SiHCl3*": [{"step": "SiHCl3* → SiHCl3(g)", "rev-vdW-DF2": [0.49, 0.49, 11.1, 11.9, 12.4], "r²SCAN+rVV10": [0.55, 0.55, 10.5, 11.4, 11.9], "optB88-vdW": [0.58, 0.58, 10.2, 11.1, 11.7], "RPBE": [-0.23, 0.0, 13.0, 13.1, 13.1], "log10_prefactor": 16.2}, {"step": "SiHCl3* → SiCl3* + H*", "rev-vdW-DF2": [-0.98, 0.04, 11.8, 11.8, 11.9], "r²SCAN+rVV10": [-1.07, 0.04, 11.7, 11.8, 11.8], "optB88-vdW": [-0.94, 0.08, 11.4, 11.5, 11.6], "RPBE": [-0.59, 0.14, 10.7, 10.9, 11.1], "bonds_at_the_saddle": "Si–H 1.56 Å", "log10_prefactor": 12.2}, {"step": "SiHCl3* → SiHCl2* + Cl*", "note": "Its top isn't a converged saddle, but is held where a learned potential's was.", "rev-vdW-DF2": [-1.49, 0.16, 10.7, 11.0, 11.2], "r²SCAN+rVV10": [-1.59, 0.19, 10.4, 10.7, 10.9], "optB88-vdW": [-1.37, 0.19, 10.4, 10.7, 10.9], "RPBE": [-1.2, 0.28, 9.4, 9.9, 10.3], "log10_prefactor": 12.3}], "H2*": [{"step": "H2* → H2(g)", "rev-vdW-DF2": [0.05, 0.05, 11.7, 11.7, 11.6], "r²SCAN+rVV10": [0.05, 0.05, 11.7, 11.7, 11.6], "optB88-vdW": [0.07, 0.07, 11.6, 11.5, 11.5], "RPBE": [-0.01, 0.0, 12.4, 12.3, 12.1], "log10_prefactor": 12.2}, {"step": "H2* → 2 H*", "values": "as above"}, {"step": "H2* + Cl* → HCl* + H*", "rev-vdW-DF2": [0.79, 1.01, -0.4, 1.3, 2.5], "r²SCAN+rVV10": [0.77, 1.01, -0.4, 1.3, 2.5], "optB88-vdW": [0.82, 1.09, -1.3, 0.6, 1.9], "RPBE": [0.87, 1.13, -1.7, 0.3, 1.6], "bonds_at_the_saddle": "H–H 1.14 Å, H–Cl 1.49 Å", "log10_prefactor": 10.2}], "CO*": [{"step": "CO* → CO(g)", "values": "as above"}, {"step": "CO* → C* + O*", "rev-vdW-DF2": [1.58, 2.48, -13.8, -9.2, -6.0], "r²SCAN+rVV10": [1.52, 2.57, -14.7, -10.0, -6.7], "optB88-vdW": [1.5, 2.41, -13.0, -8.6, -5.5], "RPBE": [1.65, 2.48, -13.8, -9.2, -6.0], "bonds_at_the_saddle": "C–O 2.26 Å", "log10_prefactor": 12.6}]}, "the_precursor_alone": {"about": "One dose and purge of the precursor on the clean face at 400 °C, in rev-vdW-DF2's simulation.", "gases_given_off_less_taken_up_per_nm2": {"CO(g)": 49, "RhCl(CO)2(g)": -13, "[RhCl(CO)2]2(g)": -5.9, "Cl2(g)": 4.9, "SiCl4(g)": 1.2}, "left_on_each_nm2": {"Cl*": 9.1, "SiCl3*": 0.31, "Rh*": 0.093}, "doubt": "For its gases to leave at 400 °C, the model's crowding has to weaken their binding: Cl2's by at least 2.2 eV. On a real face they may stay, or react in another way.", "one_of_its_routes": "RhCl(CO)2(g) → Rh(s) + 1/2 Cl2(g) + 2 CO(g)", "steps": [{"step": "RhCl(CO)2(g) → RhCl(CO)2*", "rev-vdW-DF2": [-3.52, 0.0, -1.6, 0.5, 2.0], "r²SCAN+rVV10": [-3.83, 0.0, -2.8, -0.5, 1.1], "optB88-vdW": [-3.46, 0.0, -1.8, 0.4, 1.8], "RPBE": [-2.0, 0.0, 1.5, 3.0, 3.6]}, {"step": "RhCl(CO)2* → RhCl(CO)* + CO*", "values": "as above"}, {"step": "RhCl(CO)* → RhCl* + CO*", "values": "as above"}, {"step": "RhCl* → Rh* + Cl*", "values": "as above"}, {"step": "CO* → CO(g)", "times": "2", "values": "as above"}, {"step": "2 Cl* → Cl2(g)", "times": "1/2", "note": "No minimum was found for Cl2*, whose pieces stand for it.", "rev-vdW-DF2": [4.43, 4.43, -31.4, -23.3, -17.6], "r²SCAN+rVV10": [4.84, 4.84, -35.8, -26.9, -20.7], "optB88-vdW": [4.54, 4.54, -32.5, -24.2, -18.4], "RPBE": [4.0, 4.0, -26.8, -19.5, -14.4], "log10_prefactor": 15.7}, {"step": "Rh* → Rh(s)", "values": "as above"}]}, "by_thermodynamics": {"about": "Each reactant's most favourable overall reaction by itself or with the film, whatever its rate, among the calculated solids and this network's gases, by rev-vdW-DF2's free energy at 300 °C.", "[RhCl(CO)2]2": {"reaction": "37/4 RhSi(s) + [RhCl(CO)2]2(g) → 9/4 Rh5Si3(s) + 2 SiO2(s) + 4 C(s) + 1/2 SiCl4(g)", "electronic energy, and free energy at 200, 300 and 400 °C with each gas at 1 bar, in eV": {"rev-vdW-DF2": [-11.32, -10.15, -9.94, -9.7], "r²SCAN+rVV10": [-12.28, -11.12, -10.9, -10.67], "optB88-vdW": [-11.66, -10.49, -10.28, -10.05], "RPBE": [-8.45, -7.28, -7.06, -6.83]}, "agreement": "The functionals agree on the sign at 300 °C, where they differ by up to 3.84 eV, or 40% of its mean size."}, "SiHCl3": {"reaction": "3/4 RhSi(s) + SiHCl3(g) → 1/4 Rh3Si4(s) + 3/4 SiCl4(g) + 1/2 H2(g)", "electronic energy, and free energy at 200, 300 and 400 °C with each gas at 1 bar, in eV": {"rev-vdW-DF2": [-0.01, -0.08, -0.09, -0.1], "r²SCAN+rVV10": [-0.02, -0.09, -0.1, -0.11], "optB88-vdW": [0.02, -0.05, -0.06, -0.07], "RPBE": [0.06, -0.01, -0.02, -0.03]}, "agreement": "The functionals agree on the sign at 300 °C, where they differ by up to 0.08 eV."}, "H2": "none"}, "decomposition_in_the_gas": {"method": "Single points in Gaussian bases in our DFT code, on PBE0-D3(BJ) structures, for the single steps that a search with the learned potential OrbMol-v2 found likeliest. Saddles have transition-state theory's rates, and bonds that break without one a ceiling, from rejoining at every collision. The rates are for 10 Pa of the vapour in 100 Pa of N2, and are forward ones alone, so less is lost where the products rejoin. Surfaces, chains and routes of several steps aren't counted, and can be far faster. Against 5 measured rates of silanes' and aluminium alkyls' eliminations at high pressure, the rates were off by a mean factor of 18.1 in ωB97M-V, 19.8 in PBE0-D3(BJ) and 86.0 in r²SCAN-D4. As free-energy barriers, in ωB97M-V, 8 differences between them of over 0.2 eV (0.68 on average) were 29% off, and 100% had the right sign. So ωB97M-V missed our pass mark (tenfold, with differences under 50% off and 85% right in sign). No transition metal's rate was checked, nor the slowing at low pressure. These rates aren't in the simulation.", "[RhCl(CO)2]2": {"fastest_at_400_°C": "Rh2Cl2(CO)4 → Rh2Cl2(CO)3 + CO", "log10 of a ceiling on the calculated channels' forward rate per second at 200, 300 and 400 °C": {"ωB97M-V": [-3.2, 0.6, 3.3], "PBE0-D3(BJ)": [-6.4, -2.0, 1.1], "r²SCAN-D4": [-8.6, -3.8, -0.5], "ωB97M(2)": [-6.1, -1.8, 1.2]}, "notes_on_the_results": {"doubts": ["The splitting of Rh2Cl2(CO)4 isn't counted as decomposition. In ωB97M-V, under 0.1% of the formula units in 10 Pa are single RhCl(CO)2 at 100 °C, and 0.156% at 400 °C. The total lacks their reactions with each other, and the oligomers' own channels, but for a neutral ligand's loss."]}}, "SiHCl3": {"fastest_at_400_°C": "SiHCl3 → SiCl2 + HCl", "log10 of the calculated channels' forward rate per second at 200, 300 and 400 °C": {"ωB97M-V": [-18.0, -12.5, -8.6], "PBE0-D3(BJ)": [-16.2, -11.0, -7.4], "r²SCAN-D4": [-15.6, -10.5, -7.0], "ωB97M(2)": [-18.8, -13.1, -9.2], "CCSD(T)": [-18.4, -12.8, -8.9]}}, "H2": {"fastest_at_400_°C": "H2 → 2 H", "log10 of a ceiling on the calculated channels' forward rate per second at 200, 300 and 400 °C": {"ωB97M-V": [-39.8, -31.6, -25.8], "PBE0-D3(BJ)": [-38.0, -30.1, -24.5], "r²SCAN-D4": [-39.4, -31.3, -25.6], "ωB97M(2)": [-39.8, -31.6, -25.8], "CCSD(T)": [-40.2, -31.9, -26.1]}}}}, "simulated_growth": {"about": "Simulated every 25 °C. Growth is the metal's atoms a nm² in the last cycle, and counts from 0.15. It's unlimited, as in chemical vapour deposition, if it's over 30 or if a dose of the precursor by itself still deposits over a quarter as much after 200 to 1,900 s of it, on the shared steps, which lack any traps or routes that this cycle's add. That deposit may then still be changing, by tenfold or more. What one reactant deposits otherwise is named at about that share, and etching is a net loss of the metal. Such rates assume an endless supply of gas. Self-limited growth needn't be saturated, since the cycle may clear the residues that stop a reactant by itself. A window is where growth is self-limited, the metal's share of the deposit is within 9 at.% of the film's, the precursor doesn't go on depositing with its residues, and no foreign solid is named. One is named only if it's favoured at the end of every dose (in unlimited growth, of the precursor's), among the elements and the incomplete set of compounds, nearly all binary, that were calculated. The face also has to hold over one atom a nm² of each of its foreign elements, even if only in whole ligands, so a solid may be favoured within a window too. Of several, the one that gains most for each of its atoms is named, though another may be more stable. Wherever growth passed those tests as self-limited, up to five cycles were also run with the precursor's dose 100 times as long, and likewise with that of any co-reactant with Al or Zn. The precursor's part of a deposit is its metal, and that co-reactant's is all the rest. Unless that part was then under 4.5 atoms a nm², or under 7.5 times the usual growth, whole runs followed with the dose 10 and 100 times as long, and one that swings gives its mean. A rise from one length to the next is steep if each usual dose's length adds over 0.15 atoms a nm², and over a quarter of the usual growth. Growth doesn't count as self-limited where that part passes 45 atoms a nm² (80 for the precursor on a metal, with a co-reactant of Si or B, or with one of Al or Zn where the precursor alone deposits under 0.15) with or after a steep rise, even if it then levels off. Where the hundredfold dose gave under 45, but over 13.5 and over 22.5 times the usual growth, a dose 1,000 times as long was run too, which counts only if its own rise is steep. All those runs start from the clean face, which a longer dose can poison sooner, so a rise can be missed. The amounts are given up to 400 °C, and not for the further runs. All four functionals put every checked deposition from a halide, a carbonyl or RuO4 too far uphill, by about half of its enthalpy's mean size, so a lack of growth, or etching, may be false even where they agree.", "doubt": "At 125 and 450 °C in r²SCAN+rVV10 the deposit's ratio of Si to Rh is over an eighth off 1, so some or all of it is another silicide or the metal, though it counts as RhSi. Any metal from the precursor by itself grows at this compound face's rates, though it would soon cover the face, so such growth may be false. The precursor's carbon has no sink in the model's main runs, so any that stays shuts the face, and limits the growth by assumption. A lack of deposition by the precursor alone, or a window's upper end, is therefore no sign that it's stable. In the other limit, if its carbon can also become graphite with no barrier, which may be too easy, the precursor alone first goes on depositing at 325 °C in rev-vdW-DF2. Only bare C atoms and chains become graphite, so any other fragments can jam the face, and delay that by over 100 K. RhCl3 (which is assumed to be as volatile as RhI3) leaves as fast as its vapour pressure in the model allows at 550 to 625 °C in r²SCAN+rVV10. That rate is an upper bound, and the pressure can be several powers of ten off, so any etching, onset or end of growth there is unsure. In rev-vdW-DF2 at 350 to 400 °C a dose converts or removes nearly all of the main solid in the one layer within reach, so with a deeper reach it might go on. Near or below the simulated amounts of Cl*, DFT's layers rebuild the face or react, so their saturation is unsure, and a real face may go on reacting.", "rev-vdW-DF2": {"outcomes": {"50 to 75 °C": "no growth of RhSi", "100 to 325 °C": "self-limited growth, off the film's composition", "375 °C": "growth, off the film's composition; a dose converts or removes nearly all of the main solid within reach, so the amounts may depend on that assumed depth; the deposit rises steeply with a longer dose of [RhCl(CO)2]2, to several layers", "400 to 475 °C": "unlimited growth, off the film's composition; a dose converts or removes nearly all of the main solid within reach, so the amounts may depend on that assumed depth", "500 to 650 °C": "unlimited growth, off the film's composition"}, "°C": [100, 150, 200, 250, 300, 350, 400], "Rh in a cycle": [0.33, 3.8, 3.0, 6.3, 8.7, 12, 22], "Si in a cycle": [0.16, 1.4, 1.4, 1.4, 2.4, 7.0, 14], "Rh from the precursor alone, with no sink for its carbon": [0.01, 0.021, 0, 0.0072, 0.087, 1.1, 11], "Rh from the precursor alone, if its residues can form solids, and its carbon graphite, with no barrier": [0.01, 0.021, 0, 0.0072, 0.087, 1.1, 11], "atoms a nm² in a cycle with longer doses of [RhCl(CO)2]2": {"350 °C": {"times as long": [1, 10, 100], "Rh": [12, 23, 120], "Si": [7.0, 7.4, 7.1]}, "375 °C": {"times as long": [1, 10, 100], "Rh": [15, 50, 370], "Si": [9.6, 14, 16]}}, "C left in broken ligands by its first dose": [0, 0, 0, 0, 0, 0, 0], "at_75_°C_where_the_cycles_give_no_growth": {"left_on_each_nm2": {"SiCl2*": 4.3, "RhCl(CO)*": 2.6, "Rh(CO)2*": 1.1}, "most_limiting_step": "RhCl(CO)* → RhCl* + CO*, in the dose and purge of H2. Its barrier on the bare face is 0.98 eV. Made ten times faster both ways, it raises the growth a few cycles later from 0.019 to 0.095, the most of 9 tried that pile up no residue. Over the last 20 of 200 more cycles the mean growth is 0.094 with that haste, and 0.019 without."}}, "r²SCAN+rVV10": {"outcomes": {"50 to 100 °C": "no growth of RhSi", "150 to 400 °C": "self-limited growth, off the film's composition", "425 °C": "self-limited growth, off the film's composition; a dose converts or removes nearly all of the main solid within reach, so the amounts may depend on that assumed depth", "450 °C": "unlimited growth; a dose converts or removes nearly all of the main solid within reach, so the amounts may depend on that assumed depth", "475 to 550 °C": "unlimited growth, off the film's composition; a dose converts or removes nearly all of the main solid within reach, so the amounts may depend on that assumed depth", "575 to 650 °C": "unlimited growth, off the film's composition"}, "°C": [100, 150, 200, 250, 300, 350, 400], "Rh in a cycle": [0.016, 3.6, 2.8, 4.3, 6.9, 8.8, 11], "Si in a cycle": [0.018, 1.9, 0.02, 0.53, 0.56, 1.2, 5.7], "Rh from the precursor alone, with no sink for its carbon": [0, 0, 0.016, 0, 0.0066, 0.055, 0.59], "Rh from the precursor alone, if its residues can form solids, and its carbon graphite, with no barrier": [0, 0, 0.016, 0, 0.0066, 0.055, 0.59], "C left in broken ligands by its first dose": [0, 0, 0, 0, 0, 0, 0], "at_100_°C_where_the_cycles_give_no_growth": {"left_on_each_nm2": {"SiCl2*": 4.3, "Rh(CO)2*": 2.2, "RhCl(CO)*": 1.5}, "most_limiting_step": "RhCl(CO)* → RhCl* + CO*, in the dose and purge of H2. Its barrier on the bare face is 1.00 eV. Made ten times faster both ways, it raises the growth a few cycles later from 0.016 to 0.058, the most of 10 tried that pile up no residue. Over the last 20 of 200 more cycles the mean growth is 0.058 with that haste, and 0.016 without."}}, "optB88-vdW": {"outcomes": {"50 to 75 °C": "no growth of RhSi", "100 to 375 °C": "self-limited growth, off the film's composition", "400 °C": "growth, off the film's composition; the deposit rises steeply with a longer dose of [RhCl(CO)2]2, to several layers", "425 °C": "unlimited growth, off the film's composition", "450 to 500 °C": "unlimited growth, off the film's composition; a dose converts or removes nearly all of the main solid within reach, so the amounts may depend on that assumed depth", "525 to 650 °C": "unlimited growth, off the film's composition"}, "°C": [100, 150, 200, 250, 300, 350, 400], "Rh in a cycle": [1.4, 4.1, 4.6, 5.2, 6.7, 9.8, 20], "Si in a cycle": [0.5, 0.63, 0.013, 0.14, 0.26, 3.1, 10], "Rh from the precursor alone, with no sink for its carbon": [0.017, 0, 0, 0.009, 0.036, 0.48, 4.8], "Rh from the precursor alone, if its residues can form solids, and its carbon graphite, with no barrier": [0.017, 0, 0, 0.009, 0.036, 0.48, 4.8], "atoms a nm² in a cycle with longer doses of [RhCl(CO)2]2": {"375 °C": {"times as long": [1, 10, 100], "Rh": [13, 32, 160], "Si": [6.8, 6.3, 8.0]}, "400 °C": {"times as long": [1, 10, 100], "Rh": [20, 67, 480], "Si": [10, 18, 21]}}, "C left in broken ligands by its first dose": [0, 0, 0, 0, 0, 0, 0], "at_75_°C_where_the_cycles_give_no_growth": {"left_on_each_nm2": {"SiCl2*": 4.3, "Rh(CO)2*": 2.6, "RhCl(CO)*": 0.98, "Cl*": 0.15}, "most_limiting_step": "RhCl(CO)* → RhCl* + CO*, in the dose and purge of H2. Its barrier on the bare face is 0.94 eV. Made ten times faster both ways, it raises the growth a few cycles later from 0.12 to 0.37, the most of 12 tried that pile up no residue. Over the last 20 of 200 more cycles the mean growth is 0.37 with that haste, and 0.12 without."}}, "RPBE": {"outcomes": {"50 to 225 °C": "no growth of RhSi", "250 to 425 °C": "self-limited growth, off the film's composition", "450 to 650 °C": "unlimited growth, off the film's composition"}, "°C": [100, 150, 200, 250, 300, 350, 400], "Rh in a cycle": [0.0056, 0.029, 0.066, 0.35, 1.9, 3.8, 5.8], "Si in a cycle": [0, 0.015, 0.036, 0.036, 0.012, 0.045, 0.16], "Rh from the precursor alone, with no sink for its carbon": [0.025, 0, 0, 0, 0.017, 0.14, 0.76], "Rh from the precursor alone, if its residues can form solids, and its carbon graphite, with no barrier": [0.025, 0, 0, 0, 0.017, 0.14, 0.76], "atoms a nm² in a cycle with longer doses of [RhCl(CO)2]2": {"375 °C": {"times as long": [1, 10, 100], "Rh": [4.8, 7.9, 38], "Si": [0.087, 0.075, 0.07]}, "400 °C": {"times as long": [1, 10, 100], "Rh": [5.8, 12, 80], "Si": [0.16, 0.12, 0.15]}}, "earlier_cycles_that_did_grow_where_the_last_doesn't,_if_ten_or_more": {"75 °C": 14}, "C left in broken ligands by its first dose": [0, 0, 0, 0, 0, 0, 0], "at_225_°C_where_the_cycles_give_no_growth": {"left_on_each_nm2": {"Cl*": 5.0, "Rh*": 0.2}, "most_limiting_step": "Cl* + H* → HCl*, in the dose and purge of H2. Its barrier on the bare face is 1.46 eV. Made ten times faster both ways, it raises the growth a few cycles later from 0.14 to 0.81, the most of 16 tried that pile up no residue. Over the last 20 of 200 more cycles the mean growth is 0.81 with that haste, and 0.14 without."}}, "rev-vdW-DF2, if every adsorbate crowds every other": {"50 to 150 °C": "no growth of RhSi", "175 to 350 °C": "self-limited growth, off the film's composition", "375 to 650 °C": "unlimited growth, off the film's composition"}, "rev-vdW-DF2, if a metal atom can join or leave the film with one halogen, as at a kink": {"50 to 75 °C": "no growth of RhSi", "100 to 325 °C": "self-limited growth, off the film's composition", "350 °C": "self-limited growth, off the film's composition; a dose converts or removes nearly all of the main solid within reach, so the amounts may depend on that assumed depth", "375 °C": "growth, off the film's composition; a dose converts or removes nearly all of the main solid within reach, so the amounts may depend on that assumed depth; the deposit rises steeply with a longer dose of [RhCl(CO)2]2, to several layers", "400 to 475 °C": "unlimited growth, off the film's composition; a dose converts or removes nearly all of the main solid within reach, so the amounts may depend on that assumed depth", "500 to 650 °C": "unlimited growth, off the film's composition"}}, "one_simulated_cycle": {"about": "Cycle 100 of rev-vdW-DF2's simulation at 250 °C, on each nm². Only the largest amounts are given.", "doses": [{"dose": "[RhCl(CO)2]2", "gases_given_off_less_taken_up": {"CO(g)": 12, "[RhCl(CO)2]2(g)": -3.0, "RhCl(CO)2(g)": -0.28}, "left_after_its_purge": {"Cl*": 10}, "change_in_solids": {"Rh(s)": 6.3}}, {"dose": "SiHCl3", "gases_given_off_less_taken_up": {"SiHCl3(g)": -3.8, "H2(g)": 1.6, "HCl(g)": 0.55, "SiCl4(g)": 0.27, "SiCl2(g)": 0.12}, "left_after_its_purge": {"Cl*": 10, "SiCl3*": 2.9, "SiCl2*": 0.52}, "change_in_solids": {"Rh(s)": -0.033}}, {"dose": "H2", "gases_given_off_less_taken_up": {"HCl(g)": 9.8, "H2(g)": -5.9, "SiHCl3(g)": 2.0}, "left_after_its_purge": {"Cl*": 3.8}, "change_in_solids": {"Rh(s)": -2.8, "Rh2Si(s)": 1.4}}]}, "simulated_window_up_to_400_°C": {"rev-vdW-DF2": "none", "r²SCAN+rVV10": "125 °C", "optB88-vdW": "none", "RPBE": "none", "agreement": "The functionals disagree on whether there is one.", "rev-vdW-DF2, if every adsorbate crowds every other": "none", "rev-vdW-DF2, if a metal atom can join or leave the film with one halogen, as at a kink": "none", "what the precursor's own deposition leaves of each window if its carbon can also become graphite with no barrier": {"r²SCAN+rVV10": "125 °C"}, "self-limited growth, without the window's other conditions": {"rev-vdW-DF2": "100 to 350 °C", "r²SCAN+rVV10": "125 to 400 °C", "optB88-vdW": "100 to 375 °C", "RPBE": "250 to 400 °C"}}}